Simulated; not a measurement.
{"formula": "SrAlH4I", "space_group": "C2/m", "property": "band gap", "method": {"name": "HSE06, without phonons or spin–orbit coupling, but for the values that name the coupling", "program": "dft"}, "notes": ["HSE06's band edges were sought on its k-mesh, at points where the ground state's bands lie at or near their edges, and where its own levels pointed to a narrower gap. So a place that symmetry doesn't fix is usually taken from those bands, and is only rough.", "The change that spin–orbit coupling makes to the gap is from HSE06 made self-consistent with it.", "Coordinates of k are in the reciprocal axes of the conventional cell."], "values": {"band_gap_eV": 4.42, "gap_type": "indirect", "valence_top_at": "zone-boundary point k = (0, 0, 0.5)", "conduction_bottom_at": "Γ", "least_direct_gap_eV": 4.62, "least_direct_gap_at": "near k = (0.3, 0, 0.07)", "band_gap_with_spin_orbit_eV": 4.32, "least_direct_gap_with_spin_orbit_eV": 4.51}, "structure": {"cell": {"a": 12.801, "b": 6.18, "c": 6.507, "beta": 89.72}, "sites": [["Sr", "4i", 0.2193, 0, 0.2711], ["Al", "4i", 0.088, 0, 0.7238], ["H", "4i", 0.0353, 0, 0.3219], ["H", "4i", 0.1106, 0, 0.9647], ["H", "8j", 0.1465, 0.2048, 0.6074], ["I", "4i", 0.3648, 0, 0.8418]], "relaxed_in": "r²SCAN", "starting_structure": "a calculated one from the Alexandria database"}, "ground_state": {"method": "r²SCAN", "program": "dft", "energy_above_hull_meV_per_atom": 34, "band_gap_eV": 3.89, "band_gap_with_spin_orbit_eV": 3.81, "magnetic_order": "none"}, "notes_on_the_results": {"on_the_method": {"known_error": "In our tests on ten ionic halides to which it gave 4 to 6 eV, HSE06 was 1.1 to 2.6 eV narrower than the measured band gap."}}, "run_times": {"this_property": ["HSE06 single point with band energies, 2 runs (14 atoms): 7 s (18 k-points, bands at 1 k-point) and 26 s (3×3×3 k-mesh, bands at 6 k-points) on 16 vCPUs.", "HSE06+SOC single point with band energies (14 atoms, 18 k-points, bands at 1 k-point): 59 s on 16 vCPUs (Intel Xeon).", "Together these used 25 vCPU-minutes."]}}